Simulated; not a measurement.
{"formula": "Li2CeCoH8", "space_group": "P-3m1", "property": "a calculation that gave no result", "of": {"calculation": "an absorption spectrum", "settings": {"gap": "HSE06", "wavelength": 589, "thickness": 500}}, "method": {"name": "an absorption spectrum, for the crystal as relaxed in r²SCAN", "program": "dft"}, "notes": ["The remaining notes are on the crystal's structure and ground state.", "r²SCAN leaves the 4f electron of trivalent Ce at the Fermi level, which can make an insulator a metal. A partly filled 4f shell has several states in r²SCAN, and a calculation can end in one that is up to 0.1 eV per atom above the lowest.", "Beside the open 4f shell of trivalent Ce, Eu or Yb, the gap in r²SCAN usually opens at the 4f levels, and was 4 to 8 times too narrow in our tests on five oxides.", "r²SCAN can choose the wrong magnetic order, or give one to a crystal that really has none."], "caution": "The crystal's structure or ground state is in some doubt; see the notes after the results.", "structure": {"cell": {"a": 4.374, "c": 6.072}, "sites": [["Li", "2d", "1/3", "2/3", 0.3943], ["Ce", "1a", 0, 0, 0], ["Co", "1b", 0, 0, 0.5], ["H", "2d", "1/3", "2/3", 0.0621], ["H", "6i", 0.1613, 0.8387, 0.648]], "relaxed_in": "r²SCAN", "starting_structure": "a calculated one from the Alexandria database"}, "ground_state": {"method": "r²SCAN", "program": "dft", "energy_above_hull_meV_per_atom": 0, "magnetic_order": "ferromagnetic", "kind_of_order_is_decided_in_this_method": false}, "notes_on_the_results": {"notes": ["The electrons settled in another state when the spectrum was calculated.", "The remaining notes are on the crystal's structure and ground state.", "The magnetic order is undecided, since the lowest states are too close to rank with confidence.", "The magnetic order is in doubt, since the runs that ranked the orders may have filled the orbitals differently."]}, "run_times": {"this_calculation": ["r²SCAN single point with independent-particle optics (12 atoms, 972 k-points, 45 empty bands, k·p interpolation between the k-points, spin-polarised): 88 s on 16 vCPUs (Intel Xeon)."]}}